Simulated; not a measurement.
{"formula": "MnV2Te6", "space_group": "C2/m", "property": "magnetic ground state among collinear orders", "method": {"name": "r²SCAN+rVV10", "program": "dft", "known_error": "On metals of V to Ni other than oxides and halides in our tests, it told rightly whether a magnet has a net moment or is an antiferromagnet in 82 of 96, made strong magnets' net moments 14% too large on average, and gave moments to 13 of 22 that have no magnetic order. Its competing phases and elements may have used any of our builds. Put on one zero, their energies agreed within 0.13 meV per atom in nine of ten, but about one magnetic run in fifty ended in another state."}, "notes": ["The moments are spins alone, and a site's is that within a sphere whose radius is about 0.4 of its atom's shortest bond.", "A label such as Te1 counts that element's sites, in the structure's order.", "The values with spin–orbit coupling rest on a further run, with no atom moved and the spins started along c. All the others leave it out.", "Plain r²SCAN's moments in the antiferromagnetic metals that we tested were about right where the measured ones are large, but 1 to 2 μB too high where those are about 2 μB or less. Plain r²SCAN also gives moments, small or large, to many metals that have no magnetic order."], "caution": "Some of these results are doubtful; see the notes after them.", "structure": {"cell": {"a": 14.327, "b": 3.721, "c": 9.123, "beta": 104.57}, "sites": [["Mn", "2a", 0, 0, 0], ["V", "4i", 0.3194, 0, 0.6425], ["Te", "4i", 0.0363, 0, 0.3053], ["Te", "4i", 0.317, 0, 0.3495], ["Te", "4i", 0.3614, 0, 0.9569]], "relaxed_in": "r²SCAN+rVV10", "starting_structure": "a calculated one from the Open Quantum Materials Database"}, "values": {"magnetic_order": "antiferromagnetic", "kind_of_order_is_decided_in_this_method": false, "net_moment_μB_per_formula_unit": 0.0, "site_moments_μB": {"Mn": [3.49, -3.49], "V": [1.72, -1.72], "Te1": [0.16, -0.16], "Te2": [0.14, -0.14], "Te3": [0.15, -0.15]}, "with_spin_orbit": {"sizes_of_spin_moments_μB": {"Mn": 3.5, "V": 1.73, "Te": 0.14}}, "without_it_on_the_same_k_points": {"sizes_of_spin_moments_μB": {"Mn": 3.49, "V": 1.71, "Te": 0.15}}, "list_of_orders": [{"order": "the ground state's order (spins opposed in none of the V–V pairs at 3.42 Å, none of the Mn–V pairs at 4.03 Å and all at 6.32 Å)", "energy_meV_per_magnetic_atom": -1.5}, {"order": "parallel spins", "energy_meV_per_magnetic_atom": 0}, {"order": "spins opposed in 1/4 of the V–V pairs at 3.42 Å, 1/4 of the Mn–V pairs at 4.03 Å and none at 6.32 Å", "energy_meV_per_magnetic_atom": 36}, {"order": "spins opposed in all of the V–V pairs at 3.42 Å, none of the Mn–V pairs at 4.03 Å and all at 6.32 Å", "energy_meV_per_magnetic_atom": 65}, {"order": "Mn opposed to V (spins opposed in none of the V–V pairs at 3.42 Å, all of the Mn–V pairs at 4.03 Å and all at 6.32 Å)", "energy_meV_per_magnetic_atom": 77}]}, "ground_state": {"method": "r²SCAN+rVV10", "program": "dft", "energy_above_hull_meV_per_atom": 53}, "notes_on_the_results": {"notes": ["By their coarse meshes of k-points, the list's energies can be several meV off.", "The crystal's relaxation moved far from the starting structure.", "The magnetic order is undecided, since the lowest states are too close to rank with confidence. One of them has a net moment of 5.8 μB per formula unit, and the values are for another. Spins are parallel out to 4.07 Å, and opposed in all of the Mn–V pairs at 6.25 Å and in none of the V–V pairs at 6.27 Å.", "This is the lowest state found from 19 collinear starts. The list's distances and energies, per Mn or V atom, are from rougher runs with fewer k-points, on the structure relaxed from parallel spins. With the two compared states relaxed and with the full k-points, this state lies 2.6 meV per Mn or V atom below parallel spins. The list leaves out further states, from +65 up."]}}